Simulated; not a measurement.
{"formula": "KW3Cl9", "space_group": "P-31m", "property": "phonon spectrum", "method": {"name": "harmonic phonons by finite displacements in r²SCAN+U", "program": "The DFT code for the forces and phonopy 4.13 for the interpolation, with our own scripts for the force constants and sums", "known_error": "In our tests of r²SCAN on magnetic insulators, mostly with a U, the highest optical frequency at Γ, without any longitudinal shift, was typically 1% from the measured one and at worst 35% (17 crystals), and the entropy, which lacks the spins' part, up to 22% too low (4)."}, "notes": ["The force constants are from frozen waves at 6 distinct wavevectors, on a superlattice that is at least 17 Å across.", "Its magnetic state has less symmetry than its space group, as has any distortion that comes with it, which can split modes, and where it makes two kinds of one named point, the softer is listed.", "The LO–TO splitting is from Born charges and ε∞ found by perturbation theory with PBEsol+U, on the crystal as relaxed in PBEsol+U, with a U of 6.2 eV on W, so the longitudinal modes and the highest frequency are less sure than the rest.", "The sums over the modes are given whether or not the crystal survives to each temperature, and leave out anharmonicity, thermal expansion and the spins' part.", "An instability between the calculated wavevectors could be missed, as could a weak one to a uniform strain.", "The Debye temperature is that of a Debye spectrum with the same mean frequency, and can lie far from the usual one, which rests on the sound waves.", "The dispersion's lines are in the reciprocal axes of the conventional cell, and run from Γ up to the wave that doubles the primitive cell. A point with * is interpolated, which is least sure for the lowest branches, and can make a real mode imaginary. At ζ = 0 the longitudinal modes have their shift for that direction. The moments make some equivalent directions unlike. Each line is only one of those, and its indices don't say which.", "The values leave out spin–orbit coupling.", "The remaining notes are on the crystal's structure and ground state.", "The gap in r²SCAN+U may be too narrow, but a U on Mo or W can also open a gap in a crystal that is really a metal.", "The magnetic orders were compared without spin–orbit coupling, which is strong on W, and can change which is lowest.", "r²SCAN+U can choose the wrong magnetic order, or give one to a crystal that really has none."], "caution": "Some of these results are doubtful; see the notes after them.", "values": {"has_imaginary_modes": null, "highest_frequency_cm-1": 338, "optical_frequencies_at_gamma_cm-1": [9, 32, 33, 54, 60, 60, 64, 65, 71, 72, 74, 77, 78, 83, 87, 88, 89, 90, 92, 94, 103, 107, 108, 109, 110, 120, 124, 128, 129, 130, 131, 133, 138, 138, 142, 149, 151, 151, 156, 156, 158, 160, 160, 160, 163, 257, 258, 259, 260, 262, 264, 264, 266, 268, 270, 274, 274, 288, 295, 295, 296, 297, 298, 308, 309, 310, 313, 316, 318, 319, 322, 324, 326, 332, 338], "frequencies_at_zone_boundary_cm-1": {"M": [15, 19, 24, 34, 36, 36, 52, 59, 60, 62, 64, 69, 74, 76, 76, 79, 82, 86, 86, 88, 90, 91, 94, 104, 105, 108, 109, 110, 120, 124, 128, 129, 131, 132, 134, 137, 138, 141, 150, 150, 151, 155, 157, 159, 160, 160, 161, 163, 256, 259, 260, 262, 264, 264, 267, 268, 269, 271, 274, 274, 286, 292, 295, 297, 298, 299, 309, 310, 311, 313, 314, 317, 320, 322, 328, 330, 333, 337], "A": [20, 20, 27, 27, 29, 38, 49, 60, 60, 63, 67, 72, 72, 74, 75, 79, 82, 84, 85, 86, 87, 92, 93, 104, 108, 109, 112, 112, 119, 128, 128, 129, 130, 131, 133, 139, 140, 142, 150, 151, 151, 155, 157, 158, 158, 160, 160, 165, 255, 256, 260, 262, 264, 264, 267, 268, 269, 274, 274, 275, 283, 293, 295, 298, 299, 299, 307, 307, 312, 312, 317, 320, 321, 322, 326, 329, 333, 337], "L": [25, 27, 27, 32, 34, 36, 55, 56, 60, 63, 64, 67, 71, 74, 74, 79, 81, 83, 87, 88, 88, 90, 94, 105, 106, 107, 110, 112, 119, 127, 128, 128, 130, 131, 133, 140, 140, 142, 149, 150, 151, 155, 157, 158, 158, 160, 160, 166, 257, 259, 260, 261, 263, 264, 266, 268, 269, 272, 273, 274, 288, 294, 295, 296, 296, 299, 307, 308, 311, 314, 315, 318, 321, 326, 328, 330, 330, 336]}, "dispersion_cm-1": {"(ζ, 0, 0)": {"ζ = 0": [0, 0, 0, 9, 32, 33, 54, 60, 65, 65, 68, 72, 72, 74, 77, 79, 83, 87, 89, 89, 89, 92, 94, 103, 107, 108, 109, 111, 120, 124, 128, 129, 130, 132, 133, 138, 138, 143, 149, 151, 151, 156, 157, 158, 160, 160, 161, 164, 257, 259, 259, 262, 264, 264, 266, 269, 269, 272, 274, 275, 288, 295, 295, 295, 297, 298, 308, 309, 310, 313, 316, 319, 320, 324, 326, 327, 332, 338], "ζ = 1/4*": [11, 13, 18, 23, 34, 34, 53, 60, 63, 64, 65, 71, 73, 77, 77, 79, 82, 86, 87, 87, 88, 92, 95, 105, 106, 107, 109, 111, 120, 124, 128, 129, 131, 132, 133, 137, 138, 142, 149, 151, 151, 156, 156, 159, 160, 160, 161, 164, 257, 259, 259, 263, 264, 265, 266, 269, 269, 271, 274, 275, 287, 292, 295, 296, 298, 299, 308, 309, 310, 312, 316, 316, 323, 324, 326, 328, 332, 338], "ζ = 1/2": [15, 19, 23, 34, 36, 36, 52, 59, 60, 62, 65, 70, 73, 78, 78, 81, 82, 84, 85, 86, 87, 91, 95, 104, 107, 107, 109, 112, 121, 124, 128, 129, 132, 133, 133, 137, 138, 141, 149, 150, 151, 156, 156, 159, 160, 161, 161, 164, 256, 259, 260, 263, 264, 265, 266, 269, 269, 270, 274, 275, 286, 291, 295, 297, 299, 299, 309, 310, 310, 310, 316, 317, 323, 324, 326, 329, 333, 337]}, "(ζ, ζ, 0)": {"ζ = 0": [0, 0, 0, 9, 32, 33, 54, 60, 65, 65, 68, 71, 72, 74, 77, 79, 83, 87, 89, 89, 90, 92, 94, 103, 107, 108, 109, 111, 120, 124, 128, 129, 130, 131, 133, 138, 139, 143, 149, 151, 151, 156, 157, 158, 160, 160, 161, 164, 257, 259, 259, 262, 264, 264, 265, 268, 269, 272, 274, 275, 288, 295, 295, 296, 297, 298, 308, 309, 310, 313, 316, 319, 320, 323, 325, 328, 332, 338], "ζ = 1/3*": [17, 24, 29, 30, 35, 36, 52, 59, 60, 62, 66, 69, 73, 75, 76, 79, 83, 85, 86, 88, 90, 90, 94, 104, 105, 107, 108, 111, 121, 124, 128, 129, 131, 133, 134, 137, 138, 141, 149, 150, 151, 155, 157, 159, 160, 160, 161, 163, 256, 258, 260, 263, 264, 266, 267, 268, 269, 270, 274, 275, 286, 292, 294, 297, 299, 299, 309, 310, 310, 312, 314, 316, 321, 323, 327, 331, 333, 337], "ζ = 1/2": [15, 19, 24, 34, 36, 36, 52, 59, 60, 62, 64, 69, 74, 76, 76, 79, 82, 86, 86, 88, 90, 91, 94, 104, 105, 108, 109, 110, 120, 124, 128, 129, 131, 132, 134, 137, 138, 141, 150, 150, 151, 155, 157, 159, 160, 160, 161, 163, 256, 259, 260, 262, 264, 264, 267, 268, 269, 271, 274, 274, 286, 292, 295, 297, 298, 299, 309, 310, 311, 313, 314, 317, 320, 322, 328, 330, 333, 337]}, "(0, 0, ζ)": {"ζ = 0": [0, 0, 0, 9, 32, 33, 56, 60, 60, 65, 71, 71, 74, 76, 78, 80, 83, 87, 89, 89, 89, 92, 94, 103, 107, 108, 109, 110, 121, 124, 129, 129, 131, 131, 133, 138, 138, 142, 149, 151, 151, 156, 157, 159, 160, 160, 160, 163, 257, 258, 259, 262, 264, 264, 264, 268, 270, 272, 274, 274, 288, 295, 295, 295, 297, 298, 308, 309, 311, 313, 318, 319, 320, 322, 326, 328, 332, 338], "ζ = 1/4*": [11, 11, 20, 24, 31, 32, 53, 60, 60, 64, 69, 72, 72, 76, 76, 80, 83, 86, 87, 87, 88, 91, 93, 103, 108, 109, 111, 111, 120, 126, 128, 130, 130, 132, 133, 138, 139, 142, 150, 150, 152, 156, 157, 158, 159, 160, 161, 165, 256, 257, 260, 263, 263, 264, 266, 268, 269, 273, 274, 275, 285, 294, 295, 296, 298, 299, 307, 308, 311, 313, 317, 319, 321, 321, 326, 329, 332, 338], "ζ = 1/2": [20, 20, 27, 27, 29, 38, 49, 60, 60, 63, 67, 72, 72, 74, 75, 79, 82, 84, 85, 86, 87, 92, 93, 104, 108, 109, 112, 112, 119, 128, 128, 129, 130, 131, 133, 139, 140, 142, 150, 151, 151, 155, 157, 158, 158, 160, 160, 165, 255, 256, 260, 262, 264, 264, 267, 268, 269, 274, 274, 275, 283, 293, 295, 298, 299, 299, 307, 307, 312, 312, 317, 320, 321, 322, 326, 329, 333, 337]}}, "density_of_states": {"bin_width_cm-1": 20, "percent_of_modes": [1, 6, 3, 10, 9, 7, 11, 11, 3, 0, 0, 0, 3, 12, 8, 8, 7]}, "mean_frequency_cm-1": 175, "mean_frequency_by_element_cm-1": {"K": 69, "W": 127, "Cl": 203}, "debye_temperature_of_the_mean_frequency_K": 336, "widest_gap_cm-1": 89, "branch_groups": [{"branches": 6, "range_cm-1": [0, 38], "kinetic_energy_percent": {"W": 51, "Cl": 45}}, {"branches": 17, "range_cm-1": [49, 95], "kinetic_energy_percent": {"W": 39, "K": 32, "Cl": 29}}, {"branches": 5, "range_cm-1": [103, 112], "kinetic_energy_percent": {"Cl": 75, "W": 23}}, {"branches": 20, "range_cm-1": [119, 166], "kinetic_energy_percent": {"Cl": 80, "W": 19}}, {"branches": 12, "range_cm-1": [255, 275], "kinetic_energy_percent": {"Cl": 90, "W": 10}}, {"branches": 6, "range_cm-1": [283, 300], "kinetic_energy_percent": {"Cl": 92}}, {"branches": 12, "range_cm-1": [306, 338], "kinetic_energy_percent": {"Cl": 86, "W": 14}}], "zero_point_energy_meV_per_atom": 32.6, "vibrational_free_energy_meV_per_atom": {"50 K": 31, "100 K": 26, "200 K": 5, "298 K": -27, "600 K": -167, "1000 K": -412}, "vibrational_entropy_J_per_K_mol_atoms": {"50 K": 5.7, "100 K": 13.8, "200 K": 26.6, "298 K": 35.5, "600 K": 52.3, "1000 K": 64.9}, "isochoric_heat_capacity_J_per_K_mol_atoms": {"50 K": 8.3, "100 K": 15.3, "200 K": 21.3, "298 K": 23.1, "600 K": 24.5, "1000 K": 24.8}, "isochoric_specific_heat_at_298_K_J_per_g_K": 0.331, "mean_on_site_force_constant_N_per_m": {"K": 12, "W": 268, "Cl": 105}, "rms_displacement_along_one_axis_at_298_K_Å": null, "rms_displacement_along_one_axis_at_0_K_Å": null, "rms_displacement_by_axis_at_298_K_Å": null}, "structure": {"cell": {"a": 9.466, "c": 8.687}, "sites": [["K", "2c", "1/3", "2/3", 0], ["W", "6k", 0.1908, 0, 0.3531], ["Cl", "6j", 0.2091, 0.7909, 0.5], ["Cl", "6k", 0.2091, 0, 0.8229], ["Cl", "6k", 0.4004, 0, 0.191]], "relaxed_in": "r²SCAN+U (U = 3 eV on W)", "starting_structure": "a measured one from the Crystallography Open Database"}, "ground_state": {"method": "r²SCAN+U", "program": "dft", "energy_above_hull_meV_per_atom": 140, "magnetic_order": "antiferromagnetic"}, "notes_on_the_results": {"notes": ["The mode of 9 cm⁻¹ at Γ is within the calculation's noise of zero, and so might be imaginary.", "The optical frequencies at Γ are without the shift of the longitudinal modes, which takes none above the highest.", "The zone's boundary is listed only where a wave doubles the cell. The softest mode there has 62% of its kinetic energy on W and 36% on Cl, and moves the atoms mostly along c.", "A mode at Γ or on the zone's boundary is too soft, beside the calculation's noise, to be sure of its frequency or that it's real, so the displacements are unsettled and may be far off, and the sums at 50 to 200 K are less sure than the rest.", "The forces are those of its calculated antiferromagnetic order at 0 K.", "The remaining notes are on the crystal's structure and ground state.", "Its volume ends 6% larger than in the measured structure from which it began, which is beyond the usual error.", "An estimate puts this formula's other structure higher. It rests on a stored DFT result in the DFT code's r²SCAN+U.", "The lowest calculated mixture of competing phases rests on the fitted energy of W, with which that metal's compounds are usually off by 0.1 eV for each of its atoms, and seldom by over 0.3. Alloys and other metal-rich compounds of W are left out in r²SCAN+U, and one of them might lower the mixture.", "In its magnetic order, a distortion shifts atoms by up to 0.09 Å, which is averaged out in the structure that is given.", "A U works against bonds between atoms of Mo or W, and favours moments in their place: in our tests with r²SCAN, it removed the pairs of MoO₂'s measured structure, and took the real La₂Mo₂O₇ from 9 to 67 meV per atom above the hull. Here such atoms have moments and lie near enough to bond, so those moments, the structure and any gap may be false, and the crystal may seem more stable than it is."]}, "run_times": {"this_property": ["r²SCAN+U single point, 358 runs (spin-polarised): from 38 s (26 atoms, 48 k-points) to 3.3 min (52 atoms, 24 k-points) on 16 vCPUs, summing to 9.3 h.", "PBEsol+U single point, 2 runs (26 atoms, spin-polarised): 22 s (16 k-points) and 52 s (64 k-points) on 16 vCPUs (AMD EPYC).", "PBEsol+U relaxation (26 atoms, 16 k-points, spin-polarised, 6 steps): 33 s on 16 vCPUs (AMD EPYC).", "PBEsol+U single point with band energies, 6 runs (26 atoms, 64 k-points, spin-polarised): from 64 s (bands at 15 k-points) to 1.9 min (bands at 80 k-points) on 16 vCPUs (AMD EPYC), summing to 8.0 min.", "PBEsol+U DFPT permittivity and Born charges with their ground state (26 atoms, 3×3×3 k-mesh, further k-points of its own for the field's response, spin-polarised): 4.2 min on 16 vCPUs (AMD EPYC).", "phonopy, phonon spectrum and thermal properties from given force constants (26 atoms): 10 s on 4 vCPUs (AMD EPYC).", "phonopy, phonon density of states from given force constants (26 atoms): 5 s on 4 vCPUs (AMD EPYC).", "phonopy, phonon dispersion from given force constants (26 atoms): 2 s on 4 vCPUs (AMD EPYC).", "Together these used 153 vCPU-hours."]}}